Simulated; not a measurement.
{"formula": "CuTi2Se4", "space_group": "Fd-3m", "property": "Bader charges", "method": {"name": "r²SCAN, with Bader's analysis of the density", "program": "our DFT code", "known_error": "In our tests on over 100 crystals, our DFT code's and VASP's mean charges of an element differed by 0.01 e in the median, and by about 0.3 e at most, in perchlorates, where our DFT code's match a calculation with all the electrons."}, "notes": ["A Bader charge is not an oxidation state: in a salt it's usually smaller, and in an alloy it also counts how the atoms share the space.", "Our own script averages the atoms' charges, and gives any maximum of the density on a bond between two like atoms of a non-metal or metalloid to those atoms.", "Electrons between the atoms, as in an electride, count as an atom's unless the density has a maximum there.", "The remaining notes are on the crystal's structure and ground state.", "Without a U, r²SCAN can turn an insulating sulfide or selenide with moments into a metal, as r²SCAN did GaV₄S₈ in our tests, though most such metals had no gap in HSE06 either."], "caution": "The crystal's structure or ground state is in some doubt; see the notes after the results.", "structure": {"origin_choice": 2, "cell": {"a": 10.52}, "sites": [["Cu", "8a", 0.125, 0.125, 0.125], ["Ti", "16d", 0.5, 0.5, 0.5], ["Se", "32e", 0.2545, 0.2545, 0.2545]], "relaxed_in": "r²SCAN", "starting_structure": "a calculated one from the Alexandria database"}, "values": {"mean_charges_e": {"Cu": 0.48, "Ti": 1.67, "Se": -0.96}, "mean_basin_volumes_Å3": {"Cu": 14.7, "Ti": 10.1, "Se": 27.7}}, "ground_state": {"method": "r²SCAN", "program": "our DFT code", "energy_above_hull_meV_per_atom": 4, "magnetic_order": "ferromagnetic"}, "notes_on_the_results": {"notes": ["The remaining notes are on the crystal's structure and ground state.", "DFT often gives a metal weak moments that the real one lacks, so this one's may not be real."]}, "run_times": {"this_property": ["Our DFT code, r²SCAN single point with Bader charges (14 atoms, 8×8×8 k-mesh, spin-polarised): 51 s on 16 vCPUs (Intel Xeon)."]}}